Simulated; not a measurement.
{"material": "amorphous Ca₄₀Si₃₈Al₂₂ oxynitride with 33% N", "nominal_atomic_percent": {"Al": 9.65, "Ca": 17.55, "N": 18.52, "O": 37.6, "Si": 16.67}, "how_its_cells_were_made": "The learned potential PET-MAD-S 1.6 cooled 6 melts of about 99 atoms (starting temperature 3700 to 4300 K) at 81 to 95 K/ps, with its pressure corrected to DFT's, to 45% of their starting temperature, and then to 300 K in a few ps. VASP, in r²SCAN+rVV10 without spin, then relaxed each glass's atoms and volume at 0 K. Springs kept the hot anions from pairing. So fast a quench leaves more disorder than a real glass has, and the composition may really crystallise or unmix.", "cell": "Number 3 of 6. One cell's values scatter about the glass's.", "atoms_in_the_cell": {"Al": 10, "Ca": 17, "N": 18, "O": 37, "Si": 16}, "structure": {"method": "A learned potential's quench, last relaxed in r²SCAN+rVV10 by our DFT code.", "cubic_cell_side_angstrom": 10.935, "positions_angstrom": {"Al": [[10.89, 1.66, 7.23], [7.95, 8.83, 4.14], [2.22, 7.9, 8.82], [9.08, 5.64, 4.99], [10.92, 8.54, 9.93], [3.48, 0.2, 0.9], [0.04, 4.98, 1.79], [3.33, 4.41, 2.94], [6.14, 4.88, 8.56], [1.03, 5.99, 10.0]], "Ca": [[5.47, 8.37, 10.07], [8.4, 2.45, 9.05], [6.85, 10.74, 1.92], [5.74, 10.8, 5.61], [2.52, 1.68, 5.55], [1.38, 2.77, 10.44], [2.51, 6.15, 5.74], [4.73, 7.55, 3.62], [5.63, 2.73, 0.13], [2.69, 0.14, 8.96], [10.74, 0.27, 0.88], [1.91, 9.79, 4.08], [8.79, 5.56, 10.5], [5.42, 3.91, 5.42], [8.39, 2.76, 4.11], [2.69, 4.0, 8.01], [8.21, 7.72, 7.32]], "N": [[3.72, 9.51, 0.21], [1.02, 7.29, 4.48], [7.39, 0.53, 10.11], [1.14, 9.39, 8.73], [10.72, 8.23, 6.75], [1.6, 7.65, 10.64], [2.51, 8.01, 2.4], [10.14, 10.92, 7.29], [7.71, 4.55, 5.63], [9.9, 3.24, 7.11], [1.5, 6.29, 8.1], [9.78, 5.85, 6.73], [7.5, 0.87, 7.18], [5.1, 0.27, 8.23], [4.78, 1.11, 1.72], [7.95, 4.77, 8.57], [8.99, 7.38, 4.5], [10.16, 7.0, 9.29]], "O": [[6.26, 6.93, 8.16], [4.15, 2.5, 6.85], [1.7, 5.16, 2.62], [5.36, 5.08, 10.16], [9.66, 9.68, 10.48], [1.32, 1.96, 8.28], [1.76, 10.4, 6.33], [8.45, 1.59, 2.06], [7.39, 9.41, 8.74], [0.39, 2.02, 5.49], [3.81, 0.28, 4.23], [3.9, 7.81, 8.44], [1.6, 4.16, 6.01], [6.29, 9.13, 3.71], [4.12, 4.33, 1.35], [10.82, 6.71, 2.02], [10.62, 9.57, 4.66], [7.98, 9.57, 5.83], [8.78, 9.94, 2.97], [7.78, 3.49, 0.23], [3.75, 2.27, 9.5], [1.94, 0.81, 0.38], [2.64, 4.97, 10.2], [7.25, 8.98, 0.41], [4.11, 5.42, 4.11], [5.94, 1.84, 4.16], [0.25, 0.4, 3.01], [10.08, 2.19, 10.93], [9.59, 3.94, 2.04], [4.62, 5.3, 7.37], [4.08, 6.9, 0.52], [0.17, 4.79, 0.03], [10.27, 4.34, 4.49], [4.57, 7.57, 5.92], [3.51, 2.79, 3.64], [9.06, 0.74, 4.88], [6.02, 3.0, 8.6]], "Si": [[8.04, 9.88, 10.27], [1.28, 6.92, 2.87], [8.71, 4.53, 7.11], [6.77, 0.12, 8.52], [10.52, 7.96, 5.05], [4.8, 1.97, 8.25], [2.89, 8.14, 0.74], [4.01, 5.33, 0.07], [10.82, 6.75, 7.71], [9.92, 10.76, 3.79], [0.49, 9.77, 7.19], [8.7, 0.04, 6.39], [0.08, 3.63, 5.76], [4.85, 6.97, 7.38], [4.54, 1.5, 3.34], [8.96, 2.75, 1.07]]}}, "density": {"method": "The volume that VASP's r²SCAN+rVV10 gave after the learned potential's quench.", "known_error": "It was 4% from the measured density (root mean square) in 45 oxide glasses and dense films.", "g_per_cm3": 2.85}, "thermal_conductivity": {"method": "Calculated by the harmonic theory of Allen and Feldman, in r²SCAN+rVV10 without spin, by our plane-wave PAW DFT code. That relaxed the cell's atoms again at its volume, to 0.003 eV/Å, and found its force constants by perturbation theory, at 500 eV and Γ. They were interpolated to 4×4×4 wavevectors, with the long-ranged forces of the Born charges. A mode's diffusivity sums its couplings to the others by the heat flux, and we gave that sum's delta function a Gaussian's standard deviation of 1.4 meV, which is four spacings of the lower half of the modes. The modes have Bose–Einstein statistics, and the structure is frozen at every temperature. Anharmonicity, the long free paths of sound waves, any electrons' heat and a film's interfaces are left out.", "known_error": "It usually reads low, and it failed its check on films. For about 55 bulk oxide glasses at room temperature, it gave a median 0.8 of the measured value, and 0.65 to 1.1 for eight in ten. About a quarter of those were measured as diffusivities, which we multiplied by our own heat capacities. For 19 oxide and nitride films the median was 0.8 too, but that range was 0.5 to 1.6, and it predicted the changes between one laboratory's films no better than assuming none. In–Zn and In–Ga–Zn oxides read 0.45 to 0.75, and no oxide of Hf or Zr could be checked. Other temperatures are nearly unchecked, and the cold values can be much lower still, as Si₃N₄'s was at 100 K.", "at_300_k_w_per_m_k": 0.869, "along_x_y_and_z_at_300_k_w_per_m_k": [0.897, 0.909, 0.801], "by_temperature_w_per_m_k": {"100 K": 0.447, "150 K": 0.622, "200 K": 0.736, "250 K": 0.814, "300 K": 0.869, "400 K": 0.941, "500 K": 0.984, "600 K": 1.01}}, "dielectric_response": {"method": "Perturbation theory in r²SCAN+rVV10 by our DFT code, on a shifted 2×2×2 mesh, with the ions' part from the harmonic modes at Γ. One soft mode can dominate that part in a cell.", "known_error": "These weren't themselves checked against measurements. In 356 oxide cells both constants were a median 2% above those of a method in VASP, whose static constant erred by about 25% against measured oxides. That one was 1.6 to 1.8 times too high for five of nine films with much La or Zr, and only 0.4 to 0.6 of the four highest measured constants, those of Nb₂O₅, SrTa₂O₆, LaLuO₃ and a bismuth borate.", "electronic_dielectric_constant": 3.15, "static_dielectric_constant": 9.41, "mean_born_charges_e": {"Al": 2.5, "Ca": 2.36, "N": -2.25, "O": -1.92, "Si": 2.91}}, "run_times": ["r²SCAN+rVV10 relaxation, perturbation theory with a field and Allen–Feldman sums in our DFT code (98 atoms): 417 s on 16 vCPUs (AMD EPYC)."]}